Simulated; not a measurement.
{"formula": "Ca3Mg2Ag6", "space_group": "Im-3m", "property": "plasma frequency and Fermi velocity", "method": {"name": "r²SCAN", "program": "The DFT code and BoltzTraP2 26.3.1", "known_error": "In our tests on 28 metals, its plasma frequencies missed the measured ones by 13% in the median and were mostly too high, most of all in the magnets Fe and FeSn, at 1.7 and 2.6 times the measured."}, "notes": ["BoltzTraP2 interpolated the bands from 752 irreducible k-points. The sums over the Fermi surface are at 300 K, without spin–orbit coupling. The plasma frequency is Drude's, unscreened. All electrons are taken to have one mean free path λ, which isn't calculated. Correlations that make electrons heavier are left out."], "structure": {"cell": {"a": 10.035}, "sites": [["Ca", "12e", 0.2884, 0, 0], ["Mg", "8c", 0.25, 0.25, 0.25], ["Ag", "24h", 0, 0.3322, 0.3322]], "relaxed_in": "r²SCAN", "starting_structure": "a calculated one from the Alexandria database"}, "values": {"plasma_frequency_eV": 4.35, "rms_fermi_velocity_1e5_m_per_s": 6.03, "resistivity_times_mean_free_path_1e-16_ohm_m2": 16.9}, "ground_state": {"method": "r²SCAN", "program": "dft", "energy_above_hull_meV_per_atom": 37, "magnetic_order": "none"}, "notes_on_the_results": {"notes": ["On their own k-mesh, these sums have 0.46 states per eV and atom at the Fermi level."]}, "run_times": {"this_property": ["r²SCAN single point with band energies, 11 runs (22 atoms, 5×5×5 k-mesh): from 17 s (bands at 29 k-points) to 3.6 min (bands at 752 k-points) on 16 vCPUs (Intel Xeon), summing to 14 min.", "BoltzTraP2, band interpolation and Boltzmann transport, 6 runs (22 atoms, 8 bands): from 5 s (16 irreducible k-points) to 14 s (752 irreducible k-points) on 4 vCPUs (AMD EPYC), summing to 46 s.", "Together these used 3.9 vCPU-hours."]}}